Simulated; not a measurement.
{"formula": "AgScGeS3", "space_group": "Cmcm", "property": "spin–orbit splittings at the band edges", "method": {"name": "r²SCAN with spin–orbit coupling", "program": "dft", "known_error": "In our tests on 11 semiconductors with no atom heavier than tellurium, r²SCAN's split-off energies were typically 5% under the measured ones (in Carrier and Wei, arXiv:cond-mat/0403409), while its gaps are usually too narrow, and its spin splittings have had only one test against measurement (Sakano et al., arXiv:1205.3005)."}, "notes": ["The bands, and so the gap, were made self-consistent with spin–orbit coupling, with no atom moved.", "The crystal has an inversion, which with time reversal keeps every level twofold, so no band's spins are split.", "Coordinates of k are in the reciprocal axes of the conventional cell.", "The remaining notes are on the crystal's structure and ground state.", "r²SCAN puts Cu's and Ag's filled d levels too high, so such a compound's gap is typically 0.6 to 1.1 eV too narrow, and can close."], "structure": {"cell": {"a": 3.67, "b": 13.746, "c": 10.032}, "sites": [["Ag", "4c", 0, 0.3298, 0.25], ["Sc", "4a", 0, 0, 0], ["Ge", "4c", 0, 0.6663, 0.25], ["S", "4c", 0, 0.0488, 0.25], ["S", "8f", 0, 0.3707, 0.0165]], "relaxed_in": "r²SCAN", "starting_structure": "a calculated one from the Open Quantum Materials Database"}, "values": {"r²SCAN_gap_without_the_coupling_eV": 1.08, "r²SCAN_gap_with_the_coupling_eV": 1.07, "valence_top_at": "Γ", "conduction_bottom_at": "zone-boundary point k = (0, 1, 0)", "valence_spin_splitting_meV": 0, "valence_spin_splitting_coefficient_α_eV_Å": 0, "conduction_spin_splitting_meV": 0, "conduction_spin_splitting_coefficient_α_eV_Å": 0}, "ground_state": {"method": "r²SCAN", "program": "dft", "energy_above_hull_meV_per_atom": 94, "magnetic_order": "none"}, "notes_on_the_results": {"notes": ["Without the coupling, neither edge is a threefold level that lies clear of the other bands, so no split-off energy is given."]}, "run_times": {"this_property": ["r²SCAN+SOC single point with band energies (12 atoms, 48 k-points, with a search for the band edges over many further k-points): 13 s on 16 vCPUs (AMD EPYC)."]}}